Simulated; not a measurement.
{"formula": "Mg2CdO3", "space_group": "Cc", "property": "Pockels effect", "method": {"name": "r²SCAN perturbation theory for χ⁽²⁾, the Raman tensors, the Born charges and the vibrations at Γ, in a clamped cell at 0 K and at low optical frequency", "program": "The DFT code, with our own scripts for combining those by Veithen, Gonze and Ghosez's formula", "known_error": "In our tests on ten bulk crystals with gaps over 1.5 eV in r²SCAN, a main entry was typically 16% from the measured one and 0.6 to 1.3 times it, but three or four times off against films of AlN and GaN, and other entries were rougher."}, "notes": ["r is in Voigt's notation, with x along a, y along b and z normal to both. Symmetry gives the entries that aren't listed, and all change sign in the inverted crystal.", "Each largest value is over all polarisations of the light and directions of the field. The field's sense, which isn't given, is the one that makes r positive, and its parts' signs follow that.", "A field E changes the refractive index n by −n³rE/2.", "The electrons' and the ions' parts are given for the six largest entries only.", "The remaining notes are on the crystal's structure and ground state.", "The gap of an oxide of Zn, Cd, In or tetravalent Sn in r²SCAN is often half the real one."], "caution": "The crystal's structure or ground state is in some doubt; see the notes after the results.", "values": {"largest_r_pm_per_V": 2.69, "largest_n3r_pm_per_V": 17.5, "largest_n3r_over_the_permittivity_along_the_field_pm_per_V": 2.53, "of_the_largest_r": {"light_polarised": "along z", "field": "at θ = 2° from z and φ = 0° from x", "electrons_part_pm_per_V": 1.94, "ions_part_pm_per_V": 0.75, "clamped_permittivity_along_the_field": 6.94, "vibrations_that_give_most": [{"frequency_cm-1": 495, "part_pm_per_V": 0.55, "kinetic_energy": "63% on O and 37% on Mg"}, {"frequency_cm-1": 389, "part_pm_per_V": 0.29, "kinetic_energy": "85% on O and 10% on Mg"}, {"frequency_cm-1": 132, "part_pm_per_V": -0.24, "kinetic_energy": "39% on Cd, 36% on Mg and 24% on O"}]}, "r_pm_per_V": {"r33": -2.69, "r11": 1.65, "r62": -1.61, "r21": -1.58, "r13": 0.98, "r23": 0.91, "r51": 0.85, "r42": 0.83, "r31": -0.09, "r53": -0.04}, "electrons_parts_pm_per_V": {"r33": -1.94, "r11": 0.74, "r62": -0.81, "r21": -0.81, "r13": 0.33, "r23": 0.35}, "ions_parts_pm_per_V": {"r33": -0.75, "r11": 0.91, "r62": -0.8, "r21": -0.77, "r13": 0.65, "r23": 0.56}, "refractive_indices_for_light_polarised": {"at θ = 15° from z and φ = 180° from x": 1.868, "along b": 1.87, "at θ = 75° from z and φ = 0° from x": 1.874}}, "structure": {"cell": {"a": 5.773, "b": 10.069, "c": 5.73, "beta": 108.78}, "sites": [["Mg", "4a", 0, 0.0827, 0], ["Mg", "4a", 0.0006, 0.2448, 0.4994], ["Cd", "4a", 0.0028, 0.4135, 0.0071], ["O", "4a", 0.3568, 0.0992, 0.1043], ["O", "4a", 0.362, 0.2666, 0.6335], ["O", "4a", 0.4041, 0.4187, 0.1359]], "relaxed_in": "r²SCAN", "starting_structure": "a calculated one from the Alexandria database"}, "ground_state": {"method": "r²SCAN", "program": "dft", "energy_above_hull_meV_per_atom": 126, "magnetic_order": "none"}, "notes_on_the_results": {"notes": ["The electrons' response keeps r²SCAN's own gap, which is about 2.2 eV on its k-mesh, though a mesh can miss the band edges. The cell is clamped, as above its acoustic resonances, so the part that a piezoelectric strain adds is left out.", "The product n³r is largest for about the same light and field as r.", "The ratio of n³r to the clamped permittivity along the field is largest for about the same light and field as r.", "The remaining notes are on the crystal's structure and ground state.", "Another structure of this formula, one from OQMD in space group P-3m1, lies 72 meV per atom below the crystal."]}, "run_times": {"this_property": ["r²SCAN DFPT Raman tensors and χ⁽²⁾ with their ground state (12 atoms, 4×4×4 k-mesh, 6×6×6 k-mesh for the density and further k-points of its own for the field's response): 4.4 min on 16 vCPUs (AMD EPYC).", "r²SCAN DFPT Γ-point phonons, permittivity and Born charges with their ground state (12 atoms, 96 k-points, further k-points of its own for the field's response): 75 s on 16 vCPUs (AMD EPYC).", "Together these used 90 vCPU-minutes."]}}